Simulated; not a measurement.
{"formula": "AlN", "space_group": "P4_2/mnm", "property": "point defect", "of": {"defect": "Si on N's site"}, "method": {"name": "r²SCAN supercell at one k-point, searched from several starting structures in PBEsol, relaxed in VASP, given its energies by single points in our DFT code, corrected for its size, and set against HSE06's band edges", "program": "VASP 6.6.1 for the supercells' structures, with our DFT code for their energies, our DFT code for the band edges and the permittivity, and pydefect 0.10.1 for the correction", "known_error": "Twenty-four acceptors' levels were 0.26 eV from measured ones on average, and mostly too deep; formation energies were 0.5 eV off for Schottky and Frenkel pairs, nearly all in halides, and a like calculation of neutral oxygen vacancies was 0.8 eV off. All those tests but the oxygen vacancies' had VASP's energies for the supercells, and not our DFT code's. The cells weren't relaxed again in our DFT code, which would usually change the energies only slightly. A capture's relaxation and emission peak are more sensitive to that."}, "notes": ["Charges from +3 to −1 were calculated, in a supercell of 64 atoms whose images lie 9.7 Å apart. There, at one mean-value k-point, away from Γ, VASP relaxed 20 defect structures with PBEsol, and then, with r²SCAN, the best at each charge that the defect held. A relaxation stops, often at its first step in the second functional, once it is predicted to gain under 4 meV more in the first or 8 meV in the second, and that gain is counted. One that runs out of steps may have up to 50 meV left. The size correction (after Kumagai and Oba) uses a static permittivity of 6.9 to 8.3 by axis.", "The remaining notes are on the crystal's structure and ground state.", "The gap in r²SCAN is typically 20 to 30% too narrow, by our tests."], "caution": "Some of these results are doubtful; see the notes after them.", "values": {"host_band_gap_eV": 5.2, "stable_charges": null, "transition_levels": [{"charges": "+3/0", "above_valence_band_eV": null, "below_conduction_band_eV": null}, {"charges": "0/-1", "above_valence_band_eV": 3.12, "below_conduction_band_eV": 2.08}], "formation_energy_with_fermi_level_at_valence_band_top_eV": {"+3": null, "+2": null, "+1": null, "0": 5.88, "-1": 9.01}, "formation_energy_with_fermi_level_in_mid_gap_eV": 5.88, "growth_for_these_energies": {"favours_the_defect": "most", "chemical_potentials_from_elements_at_0_K_eV": {"Si": 0.0, "N": -3.2}, "in_equilibrium_with": ["elemental Al", "elemental Si"]}, "unpaired_electrons": {"+3": null, "0": 1, "-1": 0}, "capture_of_a_carrier": {"charge_before": -1, "captures": "hole", "zero_phonon_line_eV": 3.12, "relaxation_energy_eV": 0.7, "mean_phonon_energy_meV": 72, "huang_rhys_factor": null, "classical_barrier_to_nonradiative_capture_eV": null, "emission_peak_if_radiative_eV": 2.42, "emission_width_at_300_K_eV": 0.56}}, "structure": {"cell": {"a": 5.286, "c": 3.1}, "sites": [["Al", "4f", 0.1768, 0.1768, 0], ["N", "4g", 0.1848, 0.8152, 0]], "relaxed_in": "r²SCAN", "starting_structure": "a calculated one from the Open Quantum Materials Database"}, "ground_state": {"method": "r²SCAN", "program": "our DFT code", "energy_above_hull_meV_per_atom": 33, "magnetic_order": "none"}, "notes_on_the_results": {"notes": ["Aligned by the mean electrostatic potential, HSE06's valence-band top lies 0.66 eV below r²SCAN's, and its conduction-band bottom 0.04 eV above r²SCAN's, whose gap is 4.51 eV with the supercell's settings. Unless it is said below, a deep level stays put while those edges move, so its depth changes by that edge's shift.", "The formation energies and levels are from single points in our DFT code with r²SCAN, at the same k-point, on the structures that VASP relaxed: the perfect cell's and the defect's at charges of +3, +2, +1, 0 and −1. The elements' energies are our DFT code's too, as the chemical potentials are. The structures, the spins, the orbitals that decide which states count and the relaxation that follows a capture are VASP's. So are r²SCAN's own gap and band edges above.", "At a charge of −1, it has 4 Al at 2.15 to 2.24 Å, where N had 4 Al at 1.86 to 1.91 Å. At a charge of 0, with one unpaired electron and 44% of the atoms' spin on one Si, it has 4 Al at 2.17 to 2.30 Å, where N had 4 Al at 1.86 to 1.91 Å. At a charge of +3, it has 3 N at 1.77 to 1.89 Å, where N had 4 Al at 1.86 to 1.91 Å (of which 4 Al are now 2.59 to 4.15 Å away), and lies 2.3 Å off the site, and one Al atom has moved 1.3 Å off its site.", "At a charge of −1 the defect can capture a hole from the valence-band top, which frees 3.12 eV. The atoms then move, by 1.4 amu^½ Å in mass-weighted distance, and give 0.70 eV to phonons, so the emission peaks at 2.42 eV. Of that relaxation, 0.25 eV is the correction for the cell's size, mostly for the ions' polarisation beyond it. The motion and its forces are only those within the cell. By the forces that set off that motion, the phonons' mean energy is 72 meV. That makes the band 0.53 eV wide at half its height in the cold, and 0.56 eV at 300 K. The classical barrier to capture and the Huang–Rhys factor are too sensitive to the small forces that were left on the initial structure to be given. Any error in HSE06's gap passes into these energies. Stiff modes rule the phonons' mean energy, so a Huang–Rhys factor made from it would be a lower bound. In our tests in GaN, this method's emission peaks were 0.15 to 0.9 eV too low.", "At a charge of +1 at least one starting structure didn't settle, or rearranged the whole cell, and is left out.", "N₂ is taken as no richer than at 1000 K and 1 bar, and all else is at 0 K. With the Fermi level near enough to the valence-band top its energy is below zero, so it would form until it had pushed the Fermi level back.", "The size correction reaches 2.6 eV, so the energy at a charge of +3 is less sure. No charge more positive than +3 was calculated, though it may reach one, so a level may be missing, and the formation energy too high. At a charge of +3 it has moved so far that it is really an interstitial beside a vacancy. Only the nearest neighbours are listed, so longer bonds may be left out. HSE06 often makes so wide a gap too narrow, by a few tenths of an eV or, in the widest, by over 2 eV, so levels may lie further from one edge or both than is given, and one just inside the true gap may be missed. The edges' error also passes into the formation energies of charged states, and of those with a shallow or localised carrier.", "With two or more holes, this defect may have a lower structure than the search found, since the atoms around it can then bond or move in more ways than were tried. So the values that this is likeliest to change aren't given, and the others are for the structures that were found.", "The remaining notes are on the crystal's structure and ground state.", "The crystal lies 33 meV per atom above another structure of this formula, a measured one (COD 9008860) in space group P6_3mc."]}, "run_times": {"this_property": ["Our DFT code, r²SCAN single point (8 atoms, 90 k-points): 4 s on 4 vCPUs (AMD EPYC).", "Our DFT code, HSE06 single point with band energies (8 atoms, 54 k-points, bands at 1 k-point): 7 s on 16 vCPUs (AMD EPYC).", "Our DFT code, r²SCAN single point with band energies (8 atoms, 250 k-points, bands at 4 k-points): 5 s on 4 vCPUs (AMD EPYC).", "Our DFT code, r²SCAN DFPT Γ-point phonons, permittivity and Born charges with their ground state (8 atoms, 90 k-points, further k-points of its own for the field's response): 16 s on 4 vCPUs (AMD EPYC).", "pydefect, finite-size charge corrections, 23 runs: 2 to 4 s each on 4 vCPUs (AMD EPYC), summing to 57 s.", "Our DFT code, r²SCAN single point, 6 runs (64 atoms, 1 k-point): from 6 s to 17 s (spin-polarised, charged cell) on 4 vCPUs (Intel Xeon), summing to 72 s.", "Its runs, timed or not, include those on the perfect crystal, and any on an element, but not those behind its hull of competing phases."]}}